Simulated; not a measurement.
{"formula": "In3Bi", "space_group": "P4/mmm", "property": "Bader charges", "method": {"name": "r²SCAN+rVV10, with Bader's analysis of the density", "program": "our DFT code", "known_error": "In our tests on over 100 crystals, our DFT code's and VASP's mean charges of an element differed by 0.01 e in the median, and by about 0.3 e at most, in perchlorates, where our DFT code's match a calculation with all the electrons."}, "notes": ["A Bader charge is not an oxidation state: in a salt it's usually smaller, and in an alloy it also counts how the atoms share the space.", "Our own script averages the atoms' charges, and gives any maximum of the density on a bond between two like atoms of a non-metal or metalloid to those atoms.", "Electrons between the atoms, as in an electride, count as an atom's unless the density has a maximum there.", "The values leave out spin–orbit coupling."], "caution": "The crystal's structure or ground state is in some doubt; see the notes after the results.", "values": {"mean_charges_e": {"In": 0.1, "Bi": -0.3}, "mean_basin_volumes_Å3": {"In": 26.2, "Bi": 32.2}}, "structure": {"cell": {"a": 4.812, "c": 4.78}, "sites": [["In", "1a", 0, 0, 0], ["In", "2e", 0, 0.5, 0.5], ["Bi", "1c", 0.5, 0.5, 0]], "relaxed_in": "r²SCAN+rVV10", "starting_structure": "a calculated one from the Alexandria database"}, "ground_state": {"method": "r²SCAN+rVV10", "program": "our DFT code", "energy_above_hull_meV_per_atom": 60, "magnetic_order": "none"}, "notes_on_the_results": {"notes": ["The remaining notes are on the crystal's structure and ground state.", "The crystal's structure is within 0.1 Å of space group Pm-3m.", "Another structure of this formula, one built by analogy with a form of Tl₃Bi, in space group P6_3/mmc, lies 9 meV per atom below the crystal."]}, "run_times": {"this_property": ["Our DFT code, r²SCAN+rVV10 single point with Bader charges (4 atoms, 1,936 k-points): 19 s on 4 vCPUs (Intel Xeon)."]}}